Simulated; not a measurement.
{"formula": "SrZnSi", "space_group": "P6_3/mmc", "property": "electric field gradients and quadrupole couplings", "method": {"name": "r²SCAN", "program": "dft", "known_error": "In our tests on 74 crystals, 83 quadrupole couplings of various elements lay typically 10% from the measured ones, and within 25% four times in five, though small ones can be far off."}, "notes": ["The gradients are for atoms at rest. Vzz is the tensor's principal value of largest size. A coupling is the size of eQVzz/h, for the isotope's tabulated quadrupole moment Q (Stone, IAEA, INDC(NDS)-0833, 2021). A site's number counts its element's sites in the structure's order.", "The remaining notes are on the crystal's structure and ground state.", "A crystal with this formula and space group has been made, but this one began from another, predicted structure, and needn't have the same arrangement of atoms."], "caution": "Some of these results are doubtful; see the notes after them.", "structure": {"cell": {"a": 4.248, "c": 18.353}, "sites": [["Sr", "2a", 0, 0, 0], ["Sr", "2b", 0, 0, 0.25], ["Zn", "4f", "1/3", "2/3", 0.125], ["Si", "4f", "1/3", "2/3", 0.6241]], "relaxed_in": "r²SCAN", "starting_structure": "a calculated one from the Alexandria database"}, "values": {"sites": {"Sr1": {"Vzz_1e21_V_per_m2": -1.39, "asymmetry": 0.0, "isotope": "87Sr", "quadrupole_coupling_size_MHz": 10.3, "highest_NQR_line_MHz": 1.71}, "Sr2": {"Vzz_1e21_V_per_m2": -2.7, "asymmetry": 0.0, "isotope": "87Sr", "quadrupole_coupling_size_MHz": 19.9, "highest_NQR_line_MHz": 3.31}, "Zn": {"Vzz_1e21_V_per_m2": 10.9, "asymmetry": 0.0, "Vzz_axis": "along c", "isotope": "67Zn", "quadrupole_coupling_size_MHz": 32.2, "highest_NQR_line_MHz": 9.66}, "Si": {"Vzz_1e21_V_per_m2": -0.24, "asymmetry": 0.0}}}, "ground_state": {"method": "r²SCAN", "program": "dft", "energy_above_hull_meV_per_atom": 13, "magnetic_order": "none"}, "notes_on_the_results": {"notes": ["At Sr1, Sr2 and Si, a coarser mesh of k-points may change the gradient by up to a quarter, or by 0.04 × 10²¹ V/m² where it is small.", "The remaining notes are on the crystal's structure and ground state.", "The crystal lies 13 meV per atom above another structure of this formula, one from the Materials Project in space group P6_3/mmc too but with its atoms arranged differently."]}, "run_times": {"this_property": ["r²SCAN single point with electric field gradients (12 atoms, 900 k-points): 10 s on 16 vCPUs (Intel Xeon).", "r²SCAN single point with electric field gradients (12 atoms, 432 k-points): 30 s on 4 vCPUs (Intel Xeon).", "Together these used 4.7 vCPU-minutes."]}}